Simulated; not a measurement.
{"formula": "SrZn2AlGe", "space_group": "I4mm", "property": "plasma frequency and Fermi velocity", "method": {"name": "r²SCAN", "program": "The DFT code and BoltzTraP2 26.3.1", "known_error": "In our tests on 28 metals, its plasma frequencies missed the measured ones by 13% in the median and were mostly too high, most of all in the magnets Fe and FeSn, at 1.7 and 2.6 times the measured."}, "notes": ["BoltzTraP2 interpolated the bands from 180 irreducible k-points. The sums over the Fermi surface are at 300 K, without spin–orbit coupling. The plasma frequency is Drude's, unscreened. All electrons are taken to have one mean free path λ, which isn't calculated. Correlations that make electrons heavier are left out."], "structure": {"cell": {"a": 4.318, "c": 10.92}, "sites": [["Sr", "2a", 0, 0, 0], ["Zn", "4b", 0, 0.5, 0.2467], ["Al", "2a", 0, 0, 0.3773], ["Ge", "2a", 0, 0, 0.6109]], "relaxed_in": "r²SCAN", "starting_structure": "a calculated one from the Open Quantum Materials Database"}, "values": {"plasma_frequency_eV": 4.6, "rms_fermi_velocity_1e5_m_per_s": 8.5, "resistivity_times_mean_free_path_1e-16_ohm_m2": 20.9, "lowest_plasma_frequency_eV": 3.13, "highest_plasma_frequency_eV": 5.19, "resistivity_times_mean_free_path_along_best_axis_1e-16_ohm_m2": 17.2, "resistivity_times_mean_free_path_along_worst_axis_1e-16_ohm_m2": 36.6}, "ground_state": {"method": "r²SCAN", "program": "dft", "energy_above_hull_meV_per_atom": 39, "magnetic_order": "none"}, "notes_on_the_results": {"notes": ["The plasma frequency is 5.19 eV in the ab plane and 3.13 along c, with a root mean square of 4.60. On their own k-mesh, these sums have 0.23 states per eV and atom at the Fermi level.", "The resistivity times λ is 17.2 × 10⁻¹⁶ Ω m² in the ab plane and 36.6 along c, with a harmonic mean of 20.9."]}, "run_times": {"this_property": ["r²SCAN single point with band energies, 3 runs (5 atoms, 512 k-points): from 11 s (bands at 89 k-points) to 21 s (bands at 320 k-points) on 4 vCPUs (AMD EPYC), summing to 47 s.", "BoltzTraP2, band interpolation and Boltzmann transport, 2 runs (5 atoms, 3 bands): 7 s (89 irreducible k-points) and 8 s (180 irreducible k-points) on 4 vCPUs (AMD EPYC).", "Together these used 4.1 vCPU-minutes."]}}